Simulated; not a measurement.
{"formula": "RbAlThS4", "space_group": "P2_1/m", "property": "spin–orbit splittings at the band edges", "method": {"name": "r²SCAN with spin–orbit coupling", "program": "dft", "known_error": "In our tests on 11 semiconductors with no atom heavier than tellurium, r²SCAN's split-off energies were typically 5% under the measured ones (in Carrier and Wei, arXiv:cond-mat/0403409), while its gaps are usually too narrow, and its spin splittings have had only one test against measurement (Sakano et al., arXiv:1205.3005)."}, "notes": ["The bands, and so the gap, were made self-consistent with spin–orbit coupling, with no atom moved.", "The crystal has an inversion, which with time reversal keeps every level twofold, so no band's spins are split.", "Coordinates of k are in the reciprocal axes of the conventional cell.", "The remaining notes are on the crystal's structure and ground state.", "The gap in r²SCAN+rVV10 is typically 20 to 30% too narrow, by our tests."], "values": {"r²SCAN_gap_without_the_coupling_eV": 2.67, "r²SCAN_gap_with_the_coupling_eV": 2.67, "valence_top_at": "Γ", "conduction_bottom_at": "zone-boundary point k = (0.5, 0, 0)", "valence_spin_splitting_meV": 0, "valence_spin_splitting_coefficient_α_eV_Å": 0, "conduction_spin_splitting_meV": 0, "conduction_spin_splitting_coefficient_α_eV_Å": 0}, "structure": {"cell": {"a": 6.573, "b": 6.613, "c": 8.991, "beta": 108.72}, "sites": [["Rb", "2e", 0.2349, 0.25, 0.4396], ["Al", "2e", 0.7199, 0.25, 0.8239], ["Th", "2e", 0.2664, 0.25, 0.9459], ["S", "2e", 0.9197, 0.25, 0.6685], ["S", "2e", 0.9312, 0.25, 0.075], ["S", "4f", 0.4878, 0.5069, 0.7934]], "relaxed_in": "r²SCAN+rVV10", "starting_structure": "a calculated one from the Alexandria database"}, "ground_state": {"method": "r²SCAN+rVV10", "program": "dft", "energy_above_hull_meV_per_atom": 51, "magnetic_order": "none"}, "notes_on_the_results": {"notes": ["Without the coupling, neither edge is a threefold level that lies clear of the other bands, so no split-off energy is given."]}, "run_times": {"this_property": ["r²SCAN single point, 2 runs (14 atoms): 11 s (24 k-points) and 26 s (96 k-points) on 4 vCPUs (Intel Xeon).", "r²SCAN single point with band energies (14 atoms, 24 k-points, bands at 75 k-points): 4 s on 16 vCPUs (AMD EPYC).", "r²SCAN single point with band energies (14 atoms, 24 k-points, bands at 32 k-points): 24 s on 4 vCPUs (Intel Xeon).", "r²SCAN+SOC single point with band energies (14 atoms, 24 k-points, with a search for the band edges over many further k-points): 21 s on 16 vCPUs (Intel Xeon).", "Together these used 11 vCPU-minutes."]}}